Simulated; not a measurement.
{"material": "amorphous Ba₀.₆Al₀.₄O₁.₂ on 4H-SiC", "family": "amorphous insulators on GaN and silicon carbide", "design": {"channel": "4H-SiC", "host": "Ba", "guest": "Al", "share": 0.4, "nitrogen": 0}, "what": "one periodic stack of amorphous Ba₀.₆Al₀.₄O₁.₂ and 4H-SiC(0001), with two interfaces", "formula": "Al18Ba27C120H24O66Si120", "method": "Quenched from the melt with the learned potential PET-MAD, and partly relaxed in r²SCAN with the channel's inner planes held. The barriers use this stack's line-up, HSE06 edges for the channel, and dielectric-dependent PBE0 edges for the vibrating glass. The channel is two mirrored halves, whose backs are capped with hydrogen and face each other across a gap.", "check_against_measurements": {"summary": "Barriers for holes were compared with 18 photoemission values from three groups, mostly of simple oxides on GaN. A change of insulator within one group's values was 0.63 eV off, against 1.03 eV for predicting no change, but among the metal oxides alone it was hardly better than predicting no change. Barriers for electrons failed the same check (1.6 eV off, no better than no change), and oxynitrides, the interface's own dipole and the other properties are unchecked.", "properties": {"barrier for holes": {"bar": "missed, with an error in a change of 0.63 eV, where 0.5 was allowed and predicting no change gives 1.03", "least_change_taken_as_resolved": "0.65 eV"}}, "failed": {"barrier for electrons": "an error in a change of 1.63 eV, against a bar of 0.50 and 1.60 for predicting no change"}}, "known_limit": "Against 12 measured cases on GaN and SiC, ten of this method's conduction edges were within about 0.8 eV, as often high as low. MgO's was about 3 eV too low, and that of an oxide of Al and Ti 1.5 eV too high. So a change in the barrier for electrons between insulators was no better than predicting none.", "caveats": ["By our own rule, a cell is partly crystallised if its cations' strongest Bragg peak is over half a perfect crystal's. Glassy ones have 0.15 to 0.4 of it, and some lie between.", "The hybrid's gaps of these glasses can miss those of real films by about 2 eV either way. Silica's is 9.9 eV against a measured 8.9 (Afanas'ev and Stesmans, 2000), and MgO's barriers on GaN are 2.3 eV for holes and 0.1 for electrons, against a measured 1.2 and 2.8 (Supardan and colleagues, 2019)."], "quench_ps": 13.8, "partly_crystallised": false, "strongest_bragg_peak_of_the_cations": 0.167, "barriers_ev": {"electrons": 0.789, "holes": 1.431}, "r2scan_gap_at_one_k_point_ev": 1.83, "largest_force_left_ev_angstrom": 0.15, "structure_from_learned_potential": {"lattice_angstrom": [[9.228, 5.328, 0.0], [-9.228, 5.328, 0.0], [0.0, 0.0, 51.248]], "sites_fractional": [["Si", 0.9989, 0.5004, 0.5374], ["Si", 0.1693, 0.8387, 0.5348], ["Si", 0.9986, 0.0036, 0.5334], ["Si", 0.1641, 0.3347, 0.5348], ["Si", 0.3326, 0.6684, 0.5248], ["Si", 0.3316, 0.1703, 0.5334], ["Si", 0.4991, 0.5038, 0.5376], ["Si", 0.6658, 0.8362, 0.5365], ["Si", 0.4974, 0.0017, 0.5338], ["Si", 0.6624, 0.332, 0.5369], ["Si", 0.8328, 0.6676, 0.5383], ["Si", 0.832, 0.1693, 0.5339], ["C", 0.1643, 0.6687, 0.5227], ["C", 0.3328, 0.0025, 0.5214], ["C", 0.166, 0.1707, 0.5216], ["C", 0.3321, 0.5, 0.5226], ["C", 0.5004, 0.8363, 0.5219], ["C", 0.4996, 0.3381, 0.5233], ["C", 0.6665, 0.6688, 0.5243], ["C", 0.83, 0.0007, 0.522], ["C", 0.6643, 0.167, 0.5226], ["C", 0.8325, 0.5008, 0.5244], ["C", 0.9997, 0.834, 0.5236], ["C", 0.9999, 0.337, 0.5225], ["Si", 0.1646, 0.6667, 0.4849], ["Si", 0.3331, 0.0008, 0.4852], ["Si", 0.1662, 0.1673, 0.4852], ["Si", 0.3334, 0.4985, 0.485], ["Si", 0.5016, 0.835, 0.4846], ["Si", 0.501, 0.3351, 0.4863], ["Si", 0.6674, 0.6667, 0.4868], ["Si", 0.8326, 0.9997, 0.4856], ["Si", 0.6663, 0.1674, 0.4858], ["Si", 0.8326, 0.4998, 0.4869], ["Si", 0.9994, 0.833, 0.4862], ["Si", 0.9994, 0.3338, 0.4858], ["C", 0.1667, 0.5, 0.4734], ["C", 0.3333, 0.8333, 0.4734], ["C", 0.1667, 1.0, 0.4734], ["C", 0.3333, 0.3333, 0.4734], ["C", 0.5, 0.6667, 0.4734], ["C", 0.5, 0.1667, 0.4734], ["C", 0.6667, 0.5, 0.4734], ["C", 0.8333, 0.8333, 0.4734], ["C", 0.6667, 1.0, 0.4734], ["C", 0.8333, 0.3333, 0.4734], ["C", 0.0, 0.6667, 0.4734], ["C", 0.0, 0.1667, 0.4734], ["Si", 0.1667, 0.5, 0.4365], ["Si", 0.3333, 0.8333, 0.4365], ["Si", 0.1667, 1.0, 0.4365], ["Si", 0.3333, 0.3333, 0.4365], ["Si", 0.5, 0.6667, 0.4365], ["Si", 0.5, 0.1667, 0.4365], ["Si", 0.6667, 0.5, 0.4365], ["Si", 0.8333, 0.8333, 0.4365], ["Si", 0.6667, 1.0, 0.4365], ["Si", 0.8333, 0.3333, 0.4365], ["Si", 0.0, 0.6667, 0.4365], ["Si", 0.0, 0.1667, 0.4365], ["C", 0.1667, 0.6667, 0.4242], ["C", 0.3333, 0.0, 0.4242], ["C", 0.1667, 0.1667, 0.4242], ["C", 0.3333, 0.5, 0.4242], ["C", 0.5, 0.8333, 0.4242], ["C", 0.5, 0.3333, 0.4242], ["C", 0.6667, 0.6667, 0.4242], ["C", 0.8333, 0.0, 0.4242], ["C", 0.6667, 0.1667, 0.4242], ["C", 0.8333, 0.5, 0.4242], ["C", 0.0, 0.8333, 0.4242], ["C", 0.0, 0.3333, 0.4242], ["Si", 0.1667, 0.6667, 0.3873], ["Si", 0.3333, 0.0, 0.3873], ["Si", 0.1667, 0.1667, 0.3873], ["Si", 0.3333, 0.5, 0.3873], ["Si", 0.5, 0.8333, 0.3873], ["Si", 0.5, 0.3333, 0.3873], ["Si", 0.6667, 0.6667, 0.3873], ["Si", 0.8333, 0.0, 0.3873], ["Si", 0.6667, 0.1667, 0.3873], ["Si", 0.8333, 0.5, 0.3873], ["Si", 0.0, 0.8333, 0.3873], ["Si", 0.0, 0.3333, 0.3873], ["C", 1.0, 0.5, 0.3752], ["C", 0.1667, 0.8333, 0.3752], ["C", 0.0, 0.0, 0.3752], ["C", 0.1667, 0.3333, 0.3752], ["C", 0.3333, 0.6667, 0.3752], ["C", 0.3333, 0.1667, 0.3752], ["C", 0.5, 0.5, 0.3752], ["C", 0.6667, 0.8333, 0.3752], ["C", 0.5, 1.0, 0.3752], ["C", 0.6667, 0.3333, 0.3752], ["C", 0.8333, 0.6667, 0.3752], ["C", 0.8333, 0.1667, 0.3752], ["Si", 1.0, 0.5, 0.3382], ["Si", 0.1667, 0.8333, 0.3382], ["Si", 0.0, 0.0, 0.3382], ["Si", 0.1667, 0.3333, 0.3382], ["Si", 0.3333, 0.6667, 0.3382], ["Si", 0.3333, 0.1667, 0.3382], ["Si", 0.5, 0.5, 0.3382], ["Si", 0.6667, 0.8333, 0.3382], ["Si", 0.5, 1.0, 0.3382], ["Si", 0.6667, 0.3333, 0.3382], ["Si", 0.8333, 0.6667, 0.3382], ["Si", 0.8333, 0.1667, 0.3382], ["C", 0.1667, 0.6667, 0.3259], ["C", 0.3333, 0.0, 0.3259], ["C", 0.1667, 0.1667, 0.3259], ["C", 0.3333, 0.5, 0.3259], ["C", 0.5, 0.8333, 0.3259], ["C", 0.5, 0.3333, 0.3259], ["C", 0.6667, 0.6667, 0.3259], ["C", 0.8333, 0.0, 0.3259], ["C", 0.6667, 0.1667, 0.3259], ["C", 0.8333, 0.5, 0.3259], ["C", 0.0, 0.8333, 0.3259], ["C", 0.0, 0.3333, 0.3259], ["H", 0.1667, 0.6667, 0.305], ["H", 0.3333, 0.0, 0.305], ["H", 0.1667, 0.1667, 0.305], ["H", 0.3333, 0.5, 0.305], ["H", 0.5, 0.8333, 0.305], ["H", 0.5, 0.3333, 0.305], ["H", 0.6667, 0.6667, 0.305], ["H", 0.8333, 0.0, 0.305], ["H", 0.6667, 0.1667, 0.305], ["H", 0.8333, 0.5, 0.305], ["H", 0.0, 0.8333, 0.305], ["H", 0.0, 0.3333, 0.305], ["Si", 0.9953, 0.4977, 0.0003], ["Si", 0.1718, 0.8318, 0.9979], ["Si", 0.0013, 0.0053, 0.9992], ["Si", 0.1665, 0.3356, 0.0005], ["Si", 0.3313, 0.6658, 0.0078], ["Si", 0.3352, 0.1688, 0.9976], ["Si", 0.5037, 0.5068, 0.9975], ["Si", 0.664, 0.8418, 0.9971], ["Si", 0.4987, 0.0018, 0.0079], ["Si", 0.6685, 0.342, 0.9978], ["Si", 0.8353, 0.6721, 0.999], ["Si", 0.8359, 0.168, 0.999], ["C", 0.1639, 0.6648, 0.0127], ["C", 0.332, 0.0014, 0.0123], ["C", 0.17, 0.1698, 0.012], ["C", 0.3349, 0.501, 0.0124], ["C", 0.4977, 0.8337, 0.0137], ["C", 0.5009, 0.3364, 0.0108], ["C", 0.6678, 0.6743, 0.0107], ["C", 0.8326, 0.0017, 0.0119], ["C", 0.6679, 0.1703, 0.0105], ["C", 0.8322, 0.5027, 0.0126], ["C", 0.0056, 0.8379, 0.0107], ["C", 0.9991, 0.3341, 0.0127], ["Si", 0.165, 0.6661, 0.0499], ["Si", 0.3319, 0.0006, 0.0496], ["Si", 0.1672, 0.1671, 0.0487], ["Si", 0.3336, 0.4991, 0.0498], ["Si", 0.5004, 0.8331, 0.0508], ["Si", 0.5006, 0.3347, 0.048], ["Si", 0.6677, 0.6683, 0.048], ["Si", 0.8338, 0.9999, 0.0486], ["Si", 0.6679, 0.1687, 0.0493], ["Si", 0.8322, 0.5004, 0.0489], ["Si", 0.0008, 0.8343, 0.0482], ["Si", 0.9995, 0.3326, 0.0491], ["C", 0.1667, 0.5, 0.0613], ["C", 0.3333, 0.8333, 0.0613], ["C", 0.1667, 1.0, 0.0613], ["C", 0.3333, 0.3333, 0.0613], ["C", 0.5, 0.6667, 0.0613], ["C", 0.5, 0.1667, 0.0613], ["C", 0.6667, 0.5, 0.0613], ["C", 0.8333, 0.8333, 0.0613], ["C", 0.6667, 1.0, 0.0613], ["C", 0.8333, 0.3333, 0.0613], ["C", 0.0, 0.6667, 0.0613], ["C", 0.0, 0.1667, 0.0613], ["Si", 0.1667, 0.5, 0.0983], ["Si", 0.3333, 0.8333, 0.0983], ["Si", 0.1667, 1.0, 0.0983], ["Si", 0.3333, 0.3333, 0.0983], ["Si", 0.5, 0.6667, 0.0983], ["Si", 0.5, 0.1667, 0.0983], ["Si", 0.6667, 0.5, 0.0983], ["Si", 0.8333, 0.8333, 0.0983], ["Si", 0.6667, 1.0, 0.0983], ["Si", 0.8333, 0.3333, 0.0983], ["Si", 0.0, 0.6667, 0.0983], ["Si", 0.0, 0.1667, 0.0983], ["C", 0.1667, 0.6667, 0.1106], ["C", 0.3333, 0.0, 0.1106], ["C", 0.1667, 0.1667, 0.1106], ["C", 0.3333, 0.5, 0.1106], ["C", 0.5, 0.8333, 0.1106], ["C", 0.5, 0.3333, 0.1106], ["C", 0.6667, 0.6667, 0.1106], ["C", 0.8333, 0.0, 0.1106], ["C", 0.6667, 0.1667, 0.1106], ["C", 0.8333, 0.5, 0.1106], ["C", 0.0, 0.8333, 0.1106], ["C", 0.0, 0.3333, 0.1106], ["Si", 0.1667, 0.6667, 0.1474], ["Si", 0.3333, 0.0, 0.1474], ["Si", 0.1667, 0.1667, 0.1474], ["Si", 0.3333, 0.5, 0.1474], ["Si", 0.5, 0.8333, 0.1474], ["Si", 0.5, 0.3333, 0.1474], ["Si", 0.6667, 0.6667, 0.1474], ["Si", 0.8333, 0.0, 0.1474], ["Si", 0.6667, 0.1667, 0.1474], ["Si", 0.8333, 0.5, 0.1474], ["Si", 0.0, 0.8333, 0.1474], ["Si", 0.0, 0.3333, 0.1474], ["C", 1.0, 0.5, 0.1596], ["C", 0.1667, 0.8333, 0.1596], ["C", 0.0, 0.0, 0.1596], ["C", 0.1667, 0.3333, 0.1596], ["C", 0.3333, 0.6667, 0.1596], ["C", 0.3333, 0.1667, 0.1596], ["C", 0.5, 0.5, 0.1596], ["C", 0.6667, 0.8333, 0.1596], ["C", 0.5, 1.0, 0.1596], ["C", 0.6667, 0.3333, 0.1596], ["C", 0.8333, 0.6667, 0.1596], ["C", 0.8333, 0.1667, 0.1596], ["Si", 1.0, 0.5, 0.1965], ["Si", 0.1667, 0.8333, 0.1965], ["Si", 0.0, 0.0, 0.1965], ["Si", 0.1667, 0.3333, 0.1965], ["Si", 0.3333, 0.6667, 0.1965], ["Si", 0.3333, 0.1667, 0.1965], ["Si", 0.5, 0.5, 0.1965], ["Si", 0.6667, 0.8333, 0.1965], ["Si", 0.5, 1.0, 0.1965], ["Si", 0.6667, 0.3333, 0.1965], ["Si", 0.8333, 0.6667, 0.1965], ["Si", 0.8333, 0.1667, 0.1965], ["C", 0.1667, 0.6667, 0.2088], ["C", 0.3333, 0.0, 0.2088], ["C", 0.1667, 0.1667, 0.2088], ["C", 0.3333, 0.5, 0.2088], ["C", 0.5, 0.8333, 0.2088], ["C", 0.5, 0.3333, 0.2088], ["C", 0.6667, 0.6667, 0.2088], ["C", 0.8333, 0.0, 0.2088], ["C", 0.6667, 0.1667, 0.2088], ["C", 0.8333, 0.5, 0.2088], ["C", 0.0, 0.8333, 0.2088], ["C", 0.0, 0.3333, 0.2088], ["H", 0.1667, 0.6667, 0.2297], ["H", 0.3333, 0.0, 0.2297], ["H", 0.1667, 0.1667, 0.2297], ["H", 0.3333, 0.5, 0.2297], ["H", 0.5, 0.8333, 0.2297], ["H", 0.5, 0.3333, 0.2297], ["H", 0.6667, 0.6667, 0.2297], ["H", 0.8333, 0.0, 0.2297], ["H", 0.6667, 0.1667, 0.2297], ["H", 0.8333, 0.5, 0.2297], ["H", 0.0, 0.8333, 0.2297], ["H", 0.0, 0.3333, 0.2297], ["O", 0.9748, 0.1329, 0.6109], ["O", 0.2004, 0.8227, 0.9676], ["Al", 0.1794, 0.1102, 0.7289], ["Ba", 0.1066, 0.4519, 0.671], ["Al", 0.7462, 0.2309, 0.6761], ["O", 0.2992, 0.8644, 0.9124], ["Ba", 0.6018, 0.7847, 0.7428], ["O", 0.002, 0.0274, 0.9676], ["Ba", 0.7316, 0.2084, 0.7783], ["Al", 0.5787, 0.8329, 0.885], ["Al", 0.692, 0.3521, 0.8389], ["Ba", 0.8069, 0.4575, 0.6023], ["O", 0.5793, 0.3913, 0.8595], ["O", 0.3264, 0.0336, 0.6123], ["O", 0.0465, 0.9488, 0.8799], ["O", 0.8467, 0.075, 0.7471], ["O", 0.1578, 0.6889, 0.8667], ["Al", 0.4791, 0.1042, 0.7245], ["O", 0.1073, 0.0613, 0.7609], ["O", 0.1302, 0.5722, 0.7132], ["O", 0.8036, 0.8506, 0.7811], ["O", 0.4883, 0.509, 0.9669], ["O", 0.837, 0.4153, 0.6671], ["O", 0.293, 0.2398, 0.8812], ["Ba", 0.6619, 0.0392, 0.6035], ["O", 0.2898, 0.0377, 0.7184], ["Ba", 0.8305, 0.45, 0.7219], ["O", 0.6123, 0.3046, 0.8078], ["O", 0.8459, 0.1764, 0.5657], ["O", 0.8783, 0.2279, 0.6983], ["O", 0.0609, 0.2165, 0.9225], ["O", 0.848, 0.1778, 0.9673], ["O", 0.5428, 0.2599, 0.7454], ["O", 0.1205, 0.1126, 0.8322], ["Al", 0.5999, 0.088, 0.8762], ["O", 0.6789, 0.7771, 0.8675], ["O", 0.3065, 0.3011, 0.7278], ["Al", 0.3946, 0.5352, 0.788], ["O", 0.4764, 0.5056, 0.5687], ["O", 0.158, 0.3278, 0.5669], ["O", 0.8439, 0.6663, 0.9676], ["O", 0.6782, 0.0123, 0.8982], ["O", 0.5053, 0.6356, 0.8138], ["O", 0.913, 0.5738, 0.9217], ["Al", 0.0959, 0.2478, 0.8178], ["Ba", 0.4033, 0.2863, 0.6767], ["Ba", 0.9533, 0.1493, 0.8797], ["Ba", 0.0359, 0.8961, 0.6028], ["O", 0.3358, 0.1506, 0.9665], ["O", 0.159, 0.336, 0.9689], ["Ba", 0.9502, 0.0595, 0.6572], ["O", 0.724, 0.912, 0.6983], ["Ba", 0.7517, 0.5802, 0.7919], ["O", 0.4794, 0.9894, 0.5658], ["Ba", 0.0963, 0.9119, 0.9311], ["O", 0.3215, 0.6226, 0.7693], ["O", 0.5025, 0.4939, 0.7669], ["Al", 0.9339, 0.0264, 0.7719], ["O", 0.8378, 0.6724, 0.57], ["O", 0.0909, 0.354, 0.843], ["Ba", 0.6881, 0.8891, 0.824], ["O", 0.9471, 0.1557, 0.7961], ["Ba", 0.3985, 0.5044, 0.8571], ["Al", 0.3437, 0.0176, 0.5797], ["O", 0.324, 0.1545, 0.565], ["Ba", 0.306, 0.6721, 0.5868], ["Al", 0.1867, 0.073, 0.8607], ["Ba", 0.3419, 0.3028, 0.6081], ["Al", 0.8442, 0.517, 0.9527], ["Ba", 0.5078, 0.8901, 0.671], ["O", 0.849, 0.5224, 0.8344], ["O", 0.3512, 0.087, 0.8497], ["Al", 0.4478, 0.2273, 0.873], ["O", 0.5785, 0.457, 0.6346], ["O", 0.7121, 0.2067, 0.8521], ["Al", 0.0038, 0.184, 0.9539], ["O", 0.4629, 0.7716, 0.6244], ["O", 0.6058, 0.5066, 0.7142], ["Ba", 0.5391, 0.0336, 0.9405], ["O", 0.6883, 0.3563, 0.966], ["O", 0.0199, 0.5145, 0.5686], ["O", 0.0363, 0.0818, 0.7081], ["O", 0.6469, 0.8447, 0.5674], ["Ba", 0.7508, 0.6104, 0.6701], ["O", 0.2508, 0.3643, 0.7986], ["O", 0.9126, 0.4685, 0.7671], ["Ba", 0.344, 0.1694, 0.7992], ["Ba", 0.1643, 0.5944, 0.9292], ["Ba", 0.3543, 0.3339, 0.933], ["Al", 0.865, 0.0688, 0.7132], ["Ba", 0.6398, 0.6857, 0.6062], ["O", 0.5273, 0.1692, 0.8962], ["Ba", 0.8795, 0.6672, 0.8769], ["O", 0.9876, 0.5012, 0.9688], ["O", 0.5824, 0.1688, 0.6947], ["O", 0.2121, 0.2979, 0.6546], ["Ba", 0.2191, 0.7695, 0.7448], ["Ba", 0.0973, 0.569, 0.8244], ["O", 0.6298, 0.8692, 0.9682], ["Al", 0.4889, 0.3934, 0.7387], ["O", 0.489, 0.9603, 0.7387], ["O", 0.406, 0.6921, 0.8944], ["O", 0.7111, 0.1067, 0.6513], ["O", 0.9997, 0.0235, 0.5647], ["Al", 0.9977, 0.1746, 0.5789], ["O", 0.1939, 0.849, 0.5668], ["O", 0.8606, 0.8003, 0.6377], ["Al", 0.3182, 0.7994, 0.8823], ["O", 0.4858, 0.9071, 0.8636], ["O", 0.6522, 0.3153, 0.5681], ["Ba", 0.1201, 0.3812, 0.7485]]}, "structure_after_r2scan": {"lattice_angstrom": [[9.228, 5.328, 0.0], [-9.228, 5.328, 0.0], [0.0, 0.0, 51.248]], "sites_fractional": [["Si", 0.0004, 0.4989, 0.5369], ["Si", 0.171, 0.8366, 0.5345], ["Si", 0.9988, 0.0018, 0.5337], ["Si", 0.1633, 0.3314, 0.535], ["Si", 0.3326, 0.6669, 0.525], ["Si", 0.3319, 0.1674, 0.5336], ["Si", 0.4987, 0.5009, 0.5373], ["Si", 0.6658, 0.8329, 0.5367], ["Si", 0.4997, 0.001, 0.5337], ["Si", 0.663, 0.3309, 0.5366], ["Si", 0.8335, 0.6654, 0.5378], ["Si", 0.8325, 0.1674, 0.5345], ["C", 0.1645, 0.6668, 0.5222], ["C", 0.3343, 0.0013, 0.5213], ["C", 0.1665, 0.1683, 0.5218], ["C", 0.3316, 0.4983, 0.5227], ["C", 0.501, 0.8344, 0.522], ["C", 0.4992, 0.3357, 0.5232], ["C", 0.6668, 0.6665, 0.5242], ["C", 0.8301, 0.9988, 0.5224], ["C", 0.6661, 0.1664, 0.5227], ["C", 0.8332, 0.4992, 0.5242], ["C", 0.0008, 0.833, 0.5237], ["C", 0.9997, 0.3344, 0.5225], ["Si", 0.1646, 0.6663, 0.4848], ["Si", 0.3335, 0.0008, 0.4852], ["Si", 0.1662, 0.1669, 0.4855], ["Si", 0.3329, 0.4981, 0.4849], ["Si", 0.5015, 0.8346, 0.4846], ["Si", 0.5009, 0.3346, 0.4863], ["Si", 0.6675, 0.6663, 0.4869], ["Si", 0.8325, 0.9992, 0.4859], ["Si", 0.6667, 0.1673, 0.4859], ["Si", 0.8327, 0.4992, 0.4869], ["Si", 0.9998, 0.8331, 0.4863], ["Si", 0.9991, 0.333, 0.486], ["C", 0.1667, 0.5, 0.4734], ["C", 0.3333, 0.8333, 0.4734], ["C", 0.1667, 1.0, 0.4734], ["C", 0.3333, 0.3333, 0.4734], ["C", 0.5, 0.6667, 0.4734], ["C", 0.5, 0.1667, 0.4734], ["C", 0.6667, 0.5, 0.4734], ["C", 0.8333, 0.8333, 0.4734], ["C", 0.6667, 1.0, 0.4734], ["C", 0.8333, 0.3333, 0.4734], ["C", 0.0, 0.6667, 0.4734], ["C", 0.0, 0.1667, 0.4734], ["Si", 0.1667, 0.5, 0.4365], ["Si", 0.3333, 0.8333, 0.4365], ["Si", 0.1667, 1.0, 0.4365], ["Si", 0.3333, 0.3333, 0.4365], ["Si", 0.5, 0.6667, 0.4365], ["Si", 0.5, 0.1667, 0.4365], ["Si", 0.6667, 0.5, 0.4365], ["Si", 0.8333, 0.8333, 0.4365], ["Si", 0.6667, 1.0, 0.4365], ["Si", 0.8333, 0.3333, 0.4365], ["Si", 0.0, 0.6667, 0.4365], ["Si", 0.0, 0.1667, 0.4365], ["C", 0.1667, 0.6667, 0.4242], ["C", 0.3333, 0.0, 0.4242], ["C", 0.1667, 0.1667, 0.4242], ["C", 0.3333, 0.5, 0.4242], ["C", 0.5, 0.8333, 0.4242], ["C", 0.5, 0.3333, 0.4242], ["C", 0.6667, 0.6667, 0.4242], ["C", 0.8333, 0.0, 0.4242], ["C", 0.6667, 0.1667, 0.4242], ["C", 0.8333, 0.5, 0.4242], ["C", 0.0, 0.8333, 0.4242], ["C", 0.0, 0.3333, 0.4242], ["Si", 0.1667, 0.6667, 0.3873], ["Si", 0.3333, 0.0, 0.3873], ["Si", 0.1667, 0.1667, 0.3873], ["Si", 0.3333, 0.5, 0.3873], ["Si", 0.5, 0.8333, 0.3873], ["Si", 0.5, 0.3333, 0.3873], ["Si", 0.6667, 0.6667, 0.3873], ["Si", 0.8333, 0.0, 0.3873], ["Si", 0.6667, 0.1667, 0.3873], ["Si", 0.8333, 0.5, 0.3873], ["Si", 0.0, 0.8333, 0.3873], ["Si", 0.0, 0.3333, 0.3873], ["C", 1.0, 0.5, 0.3752], ["C", 0.1667, 0.8333, 0.3752], ["C", 0.0, 0.0, 0.3752], ["C", 0.1667, 0.3333, 0.3752], ["C", 0.3333, 0.6667, 0.3752], ["C", 0.3333, 0.1667, 0.3752], ["C", 0.5, 0.5, 0.3752], ["C", 0.6667, 0.8333, 0.3752], ["C", 0.5, 1.0, 0.3752], ["C", 0.6667, 0.3333, 0.3752], ["C", 0.8333, 0.6667, 0.3752], ["C", 0.8333, 0.1667, 0.3752], ["Si", 1.0, 0.5, 0.3382], ["Si", 0.1667, 0.8333, 0.3382], ["Si", 0.0, 0.0, 0.3382], ["Si", 0.1667, 0.3333, 0.3382], ["Si", 0.3333, 0.6667, 0.3382], ["Si", 0.3333, 0.1667, 0.3382], ["Si", 0.5, 0.5, 0.3382], ["Si", 0.6667, 0.8333, 0.3382], ["Si", 0.5, 1.0, 0.3382], ["Si", 0.6667, 0.3333, 0.3382], ["Si", 0.8333, 0.6667, 0.3382], ["Si", 0.8333, 0.1667, 0.3382], ["C", 0.1667, 0.6667, 0.3259], ["C", 0.3333, 0.0, 0.3259], ["C", 0.1667, 0.1667, 0.3259], ["C", 0.3333, 0.5, 0.3259], ["C", 0.5, 0.8333, 0.3259], ["C", 0.5, 0.3333, 0.3259], ["C", 0.6667, 0.6667, 0.3259], ["C", 0.8333, 0.0, 0.3259], ["C", 0.6667, 0.1667, 0.3259], ["C", 0.8333, 0.5, 0.3259], ["C", 0.0, 0.8333, 0.3259], ["C", 0.0, 0.3333, 0.3259], ["H", 0.1667, 0.6667, 0.305], ["H", 0.3333, 0.0, 0.305], ["H", 0.1667, 0.1667, 0.305], ["H", 0.3333, 0.5, 0.305], ["H", 0.5, 0.8333, 0.305], ["H", 0.5, 0.3333, 0.305], ["H", 0.6667, 0.6667, 0.305], ["H", 0.8333, 0.0, 0.305], ["H", 0.6667, 0.1667, 0.305], ["H", 0.8333, 0.5, 0.305], ["H", 0.0, 0.8333, 0.305], ["H", 0.0, 0.3333, 0.305], ["Si", 0.9965, 0.4971, 0.0006], ["Si", 0.1758, 0.8332, 0.9985], ["Si", 0.0023, 0.0028, 0.9988], ["Si", 0.1661, 0.3335, 0.0002], ["Si", 0.3315, 0.6654, 0.007], ["Si", 0.3355, 0.1679, 0.998], ["Si", 0.5033, 0.5031, 0.9976], ["Si", 0.6652, 0.8364, 0.9974], ["Si", 0.4993, 0.0021, 0.0078], ["Si", 0.6676, 0.3394, 0.9985], ["Si", 0.8364, 0.67, 0.9991], ["Si", 0.8368, 0.1661, 0.9989], ["C", 0.1644, 0.6641, 0.0129], ["C", 0.3335, 0.002, 0.013], ["C", 0.1693, 0.1681, 0.0119], ["C", 0.3347, 0.5003, 0.0121], ["C", 0.4987, 0.8337, 0.0133], ["C", 0.5008, 0.3349, 0.0113], ["C", 0.6685, 0.6707, 0.0108], ["C", 0.8333, 0.9994, 0.0117], ["C", 0.6692, 0.1694, 0.0108], ["C", 0.833, 0.5015, 0.0128], ["C", 0.0063, 0.8367, 0.0106], ["C", 0.9997, 0.3332, 0.0126], ["Si", 0.1651, 0.6656, 0.0498], ["Si", 0.3322, 0.0007, 0.0498], ["Si", 0.167, 0.1668, 0.0485], ["Si", 0.3332, 0.499, 0.0495], ["Si", 0.5002, 0.8329, 0.0506], ["Si", 0.5006, 0.3343, 0.0481], ["Si", 0.668, 0.6676, 0.0479], ["Si", 0.834, 0.9993, 0.0483], ["Si", 0.6678, 0.1682, 0.0493], ["Si", 0.8323, 0.5002, 0.0489], ["Si", 0.0011, 0.8342, 0.048], ["Si", 0.9996, 0.3323, 0.049], ["C", 0.1667, 0.5, 0.0613], ["C", 0.3333, 0.8333, 0.0613], ["C", 0.1667, 1.0, 0.0613], ["C", 0.3333, 0.3333, 0.0613], ["C", 0.5, 0.6667, 0.0613], ["C", 0.5, 0.1667, 0.0613], ["C", 0.6667, 0.5, 0.0613], ["C", 0.8333, 0.8333, 0.0613], ["C", 0.6667, 1.0, 0.0613], ["C", 0.8333, 0.3333, 0.0613], ["C", 0.0, 0.6667, 0.0613], ["C", 0.0, 0.1667, 0.0613], ["Si", 0.1667, 0.5, 0.0983], ["Si", 0.3333, 0.8333, 0.0983], ["Si", 0.1667, 1.0, 0.0983], ["Si", 0.3333, 0.3333, 0.0983], ["Si", 0.5, 0.6667, 0.0983], ["Si", 0.5, 0.1667, 0.0983], ["Si", 0.6667, 0.5, 0.0983], ["Si", 0.8333, 0.8333, 0.0983], ["Si", 0.6667, 1.0, 0.0983], ["Si", 0.8333, 0.3333, 0.0983], ["Si", 0.0, 0.6667, 0.0983], ["Si", 0.0, 0.1667, 0.0983], ["C", 0.1667, 0.6667, 0.1106], ["C", 0.3333, 0.0, 0.1106], ["C", 0.1667, 0.1667, 0.1106], ["C", 0.3333, 0.5, 0.1106], ["C", 0.5, 0.8333, 0.1106], ["C", 0.5, 0.3333, 0.1106], ["C", 0.6667, 0.6667, 0.1106], ["C", 0.8333, 0.0, 0.1106], ["C", 0.6667, 0.1667, 0.1106], ["C", 0.8333, 0.5, 0.1106], ["C", 0.0, 0.8333, 0.1106], ["C", 0.0, 0.3333, 0.1106], ["Si", 0.1667, 0.6667, 0.1474], ["Si", 0.3333, 0.0, 0.1474], ["Si", 0.1667, 0.1667, 0.1474], ["Si", 0.3333, 0.5, 0.1474], ["Si", 0.5, 0.8333, 0.1474], ["Si", 0.5, 0.3333, 0.1474], ["Si", 0.6667, 0.6667, 0.1474], ["Si", 0.8333, 0.0, 0.1474], ["Si", 0.6667, 0.1667, 0.1474], ["Si", 0.8333, 0.5, 0.1474], ["Si", 0.0, 0.8333, 0.1474], ["Si", 0.0, 0.3333, 0.1474], ["C", 1.0, 0.5, 0.1596], ["C", 0.1667, 0.8333, 0.1596], ["C", 0.0, 0.0, 0.1596], ["C", 0.1667, 0.3333, 0.1596], ["C", 0.3333, 0.6667, 0.1596], ["C", 0.3333, 0.1667, 0.1596], ["C", 0.5, 0.5, 0.1596], ["C", 0.6667, 0.8333, 0.1596], ["C", 0.5, 1.0, 0.1596], ["C", 0.6667, 0.3333, 0.1596], ["C", 0.8333, 0.6667, 0.1596], ["C", 0.8333, 0.1667, 0.1596], ["Si", 1.0, 0.5, 0.1965], ["Si", 0.1667, 0.8333, 0.1965], ["Si", 0.0, 0.0, 0.1965], ["Si", 0.1667, 0.3333, 0.1965], ["Si", 0.3333, 0.6667, 0.1965], ["Si", 0.3333, 0.1667, 0.1965], ["Si", 0.5, 0.5, 0.1965], ["Si", 0.6667, 0.8333, 0.1965], ["Si", 0.5, 1.0, 0.1965], ["Si", 0.6667, 0.3333, 0.1965], ["Si", 0.8333, 0.6667, 0.1965], ["Si", 0.8333, 0.1667, 0.1965], ["C", 0.1667, 0.6667, 0.2088], ["C", 0.3333, 0.0, 0.2088], ["C", 0.1667, 0.1667, 0.2088], ["C", 0.3333, 0.5, 0.2088], ["C", 0.5, 0.8333, 0.2088], ["C", 0.5, 0.3333, 0.2088], ["C", 0.6667, 0.6667, 0.2088], ["C", 0.8333, 0.0, 0.2088], ["C", 0.6667, 0.1667, 0.2088], ["C", 0.8333, 0.5, 0.2088], ["C", 0.0, 0.8333, 0.2088], ["C", 0.0, 0.3333, 0.2088], ["H", 0.1667, 0.6667, 0.2297], ["H", 0.3333, 0.0, 0.2297], ["H", 0.1667, 0.1667, 0.2297], ["H", 0.3333, 0.5, 0.2297], ["H", 0.5, 0.8333, 0.2297], ["H", 0.5, 0.3333, 0.2297], ["H", 0.6667, 0.6667, 0.2297], ["H", 0.8333, 0.0, 0.2297], ["H", 0.6667, 0.1667, 0.2297], ["H", 0.8333, 0.5, 0.2297], ["H", 0.0, 0.8333, 0.2297], ["H", 0.0, 0.3333, 0.2297], ["O", 0.9767, 0.1302, 0.612], ["O", 0.2155, 0.8285, 0.9686], ["Al", 0.1825, 0.0454, 0.729], ["Ba", 0.1019, 0.3988, 0.6712], ["Al", 0.7454, 0.1667, 0.6777], ["O", 0.2815, 0.797, 0.9123], ["Ba", 0.6064, 0.7208, 0.7439], ["O", 0.0039, 0.0198, 0.9669], ["Ba", 0.731, 0.1403, 0.7769], ["Al", 0.5658, 0.7582, 0.8855], ["Al", 0.6867, 0.2784, 0.839], ["Ba", 0.8171, 0.4534, 0.6008], ["O", 0.569, 0.3149, 0.8586], ["O", 0.332, 0.0265, 0.612], ["O", 0.0289, 0.8928, 0.8805], ["O", 0.8503, 0.0055, 0.747], ["O", 0.143, 0.6133, 0.8684], ["Al", 0.4812, 0.0405, 0.7254], ["O", 0.1102, 0.9947, 0.7611], ["O", 0.1298, 0.5149, 0.7139], ["O", 0.8093, 0.7854, 0.7821], ["O", 0.4879, 0.5008, 0.967], ["O", 0.8271, 0.3526, 0.6697], ["O", 0.2874, 0.1731, 0.8831], ["Ba", 0.6602, 0.0239, 0.6047], ["O", 0.2923, 0.971, 0.7196], ["Ba", 0.832, 0.3994, 0.722], ["O", 0.6094, 0.2294, 0.8076], ["O", 0.8457, 0.1731, 0.5665], ["O", 0.8805, 0.1629, 0.6989], ["O", 0.0539, 0.2195, 0.9217], ["O", 0.8497, 0.1713, 0.9673], ["O", 0.5507, 0.203, 0.7445], ["O", 0.1187, 0.0534, 0.8328], ["Al", 0.5932, 0.0143, 0.8761], ["O", 0.6571, 0.6928, 0.8676], ["O", 0.3087, 0.2361, 0.7276], ["Al", 0.3964, 0.4709, 0.7877], ["O", 0.4741, 0.5021, 0.5684], ["O", 0.1564, 0.3234, 0.5672], ["O", 0.8476, 0.6632, 0.9675], ["O", 0.6711, 0.9383, 0.8977], ["O", 0.5067, 0.5715, 0.8134], ["O", 0.8985, 0.5491, 0.9219], ["Al", 0.095, 0.1865, 0.8175], ["Ba", 0.41, 0.2307, 0.6765], ["Ba", 0.9488, 0.1048, 0.8796], ["Ba", 0.0409, 0.8832, 0.6008], ["O", 0.3362, 0.1496, 0.9671], ["O", 0.1567, 0.3289, 0.9684], ["Ba", 0.9594, 0.0193, 0.6566], ["O", 0.7296, 0.8442, 0.6984], ["Ba", 0.7513, 0.5092, 0.7917], ["O", 0.4864, 0.9899, 0.5657], ["Ba", 0.0783, 0.8627, 0.9311], ["O", 0.3256, 0.5591, 0.7687], ["O", 0.505, 0.4304, 0.7667], ["Al", 0.9378, 0.961, 0.7722], ["O", 0.8396, 0.6685, 0.5695], ["O", 0.0877, 0.2936, 0.8423], ["Ba", 0.691, 0.8217, 0.8245], ["O", 0.9491, 0.0928, 0.7956], ["Ba", 0.3963, 0.4377, 0.8563], ["Al", 0.3485, 0.0127, 0.5793], ["O", 0.3233, 0.1476, 0.5652], ["Ba", 0.3163, 0.6556, 0.5849], ["Al", 0.1765, 0.011, 0.8619], ["Ba", 0.3467, 0.2929, 0.609], ["Al", 0.8403, 0.5076, 0.9537], ["Ba", 0.5126, 0.8262, 0.6729], ["O", 0.8417, 0.4505, 0.8344], ["O", 0.3355, 0.0127, 0.8513], ["Al", 0.4387, 0.1557, 0.8739], ["O", 0.5857, 0.4348, 0.6342], ["O", 0.7086, 0.134, 0.8524], ["Al", 0.0024, 0.1738, 0.9535], ["O", 0.4572, 0.737, 0.6241], ["O", 0.6045, 0.4482, 0.7137], ["Ba", 0.5043, 0.9641, 0.9399], ["O", 0.6856, 0.3531, 0.9668], ["O", 0.0256, 0.5148, 0.5681], ["O", 0.041, 0.017, 0.7076], ["O", 0.645, 0.8358, 0.5678], ["Ba", 0.7552, 0.5728, 0.6701], ["O", 0.2527, 0.3011, 0.7987], ["O", 0.9173, 0.4064, 0.7673], ["Ba", 0.3412, 0.1028, 0.8005], ["Ba", 0.1262, 0.5157, 0.9257], ["Ba", 0.3577, 0.3246, 0.933], ["Al", 0.8695, 0.0021, 0.7132], ["Ba", 0.6469, 0.6682, 0.6056], ["O", 0.5241, 0.0986, 0.8959], ["Ba", 0.8655, 0.6088, 0.8752], ["O", 0.9889, 0.5006, 0.9691], ["O", 0.5784, 0.0964, 0.6952], ["O", 0.222, 0.2583, 0.6559], ["Ba", 0.223, 0.7086, 0.7466], ["Ba", 0.0934, 0.5076, 0.8245], ["O", 0.6305, 0.8501, 0.9679], ["Al", 0.4905, 0.3316, 0.7383], ["O", 0.4965, 0.9033, 0.7414], ["O", 0.3926, 0.6206, 0.8959], ["O", 0.7139, 0.043, 0.6528], ["O", 0.9987, 0.0203, 0.5651], ["Al", 0.9977, 0.1706, 0.5798], ["O", 0.1996, 0.8443, 0.5663], ["O", 0.8715, 0.7586, 0.6359], ["Al", 0.3058, 0.729, 0.883], ["O", 0.4725, 0.833, 0.864], ["O", 0.6523, 0.3166, 0.5679], ["Ba", 0.1189, 0.3187, 0.7484]]}, "definitions": "The barrier for holes is the channel's valence edge less the insulator's, and that for electrons is the insulator's conduction edge less the channel's. By our own rule, the glass's valence edge passes over one filled level for every 20 anions, which in oxides usually puts it 0.2 to 0.7 eV under the highest, and with nitrogen can put it further. Its conduction edge passes over up to as many empty levels that are spread over fewer than ten atoms.", "run_times": ["r²SCAN and HSE06 on the channel's crystal (8 atoms): 8 s on 16 vCPUs (Intel Xeon).", "melt, quench and vibrations of the glass with PET-MAD, 6 runs (99 atoms): 1,309 to 2,111 s each on 4 vCPUs (AMD EPYC).", "r²SCAN relaxation of the glass in the DFT code, 6 runs (99 atoms): 98 to 584 s each on 16 vCPUs (AMD EPYC).", "levels of the glass in the DFT code, once with HSE06 and twice with dielectric-dependent PBE0, 6 runs (99 atoms): 202 to 371 s each on 16 vCPUs (AMD EPYC).", "melt and quench of the insulator on the channel with PET-MAD, 10 runs (279 atoms): 486 to 1,387 s each on 16 vCPUs (AMD EPYC, Intel Xeon).", "r²SCAN relaxation of the stack in the DFT code, 10 runs (375 atoms): 350 to 1,085 s each on 16 vCPUs (Intel Xeon)."]}